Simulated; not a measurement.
{"formula": "Mg5AgIn6", "space_group": "Immm", "property": "electric field gradients and quadrupole couplings", "method": {"name": "r²SCAN", "program": "dft", "known_error": "In our tests on 74 crystals, 83 quadrupole couplings of various elements lay typically 10% from the measured ones, and within 25% four times in five, though small ones can be far off."}, "notes": ["The gradients are for atoms at rest. Vzz is the tensor's principal value of largest size. A coupling is the size of eQVzz/h, for the isotope's tabulated quadrupole moment Q (Stone, IAEA, INDC(NDS)-0833, 2021). A site's number counts its element's sites in the structure's order.", "Spin–orbit coupling is left out, which can move the gradients at and beside In. In our tests it moved some heavy elements' by next to nothing, and Bi's in Bi₂Se₃ by over half."], "caution": "Some of these results are doubtful; see the notes after them.", "structure": {"cell": {"a": 4.497, "b": 8.801, "c": 13.484}, "sites": [["Mg", "2a", 0, 0, 0], ["Mg", "4i", 0, 0, 0.3439], ["Mg", "4j", 0.5, 0, 0.1693], ["Ag", "2d", 0.5, 0, 0.5], ["In", "4h", 0, 0.2545, 0.5], ["In", "8l", 0, 0.2492, 0.1659]], "relaxed_in": "r²SCAN", "starting_structure": "a calculated one from the Alexandria database"}, "values": {"sites": {"Mg1": {"Vzz_1e21_V_per_m2": -0.04, "asymmetry": 0.26, "isotope": "25Mg", "quadrupole_coupling_size_MHz": 0.215, "highest_NQR_line_MHz": 0.064}, "Mg2": {"Vzz_1e21_V_per_m2": 0.06, "asymmetry": 0.81, "isotope": "25Mg", "quadrupole_coupling_size_MHz": 0.27, "highest_NQR_line_MHz": 0.074}, "Mg3": {"Vzz_1e21_V_per_m2": -0.14, "asymmetry": 0.75, "isotope": "25Mg", "quadrupole_coupling_size_MHz": 0.68, "highest_NQR_line_MHz": 0.188}, "Ag": {"Vzz_1e21_V_per_m2": 0.76, "asymmetry": 0.81}, "In1": {"Vzz_1e21_V_per_m2": 3.44, "asymmetry": 0.5, "Vzz_axis": "along a", "isotope": "115In", "quadrupole_coupling_size_MHz": 64.1, "highest_NQR_line_MHz": 10.5}, "In2": {"Vzz_1e21_V_per_m2": -4.45, "asymmetry": 0.63, "Vzz_axis": "at 24° to its shortest bond (to Mg)", "isotope": "115In", "quadrupole_coupling_size_MHz": 83.1, "highest_NQR_line_MHz": 13.4}}}, "ground_state": {"method": "r²SCAN", "program": "dft", "energy_above_hull_meV_per_atom": 20, "magnetic_order": "none"}, "notes_on_the_results": {"notes": ["By Löwdin's projections, In1's p orbital along the axis of Vzz holds 0.79 electrons, and the two across it 0.96 each on average; In2's p orbital along the axis of Vzz holds 1.08 electrons, and the two across it 0.82 each on average. These counts move charge from anions to cations, so they compare only between sites with like neighbours, and to about 0.03 electron. In our tests such counts followed large changes of a gradient, but not always those of about 10%.", "At Mg1, Mg2, Mg3 and Ag, a coarser mesh of k-points may change the gradient by up to a quarter, or by 0.04 × 10²¹ V/m² where it is small.", "Where the asymmetry is near 1, Vzz's sign and axis say little."]}, "run_times": {"this_property": ["r²SCAN single point with electric field gradients (12 atoms, 768 k-points): 15 s on 16 vCPUs (AMD EPYC).", "r²SCAN single point with electric field gradients (12 atoms, 324 k-points): 27 s on 4 vCPUs (AMD EPYC).", "r²SCAN single point (12 atoms, 324 k-points): 39 s on 4 vCPUs (AMD EPYC).", "Together these used 8.4 vCPU-minutes."]}}